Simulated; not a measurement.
{"material": "amorphous Ba₀.₆Sc₀.₄O₁.₂ on GaN", "family": "amorphous insulators on GaN and silicon carbide", "design": {"channel": "GaN", "host": "Ba", "guest": "Sc", "share": 0.4, "nitrogen": 0}, "what": "one cell of amorphous Ba₀.₆Sc₀.₄O₁.₂", "formula": "Ba27Sc18O54", "method": "Quenched from the melt with the learned potential PET-MAD, which also gave the vibrations, and relaxed with its cell in r²SCAN (our DFT code). The gap with vibrations is from one snapshot, so its difference from the gap at rest is noisy. A gap is at Γ. It passes over one filled level for every 20 anions, and up to as many empty ones that are spread over fewer than ten atoms. Our DFT code is version 0.2.0, and VASP is version 6.6.1, in our patched build r10. PET-MAD gives forces in two ways, as the gradient of its energy and by a quicker direct prediction, which needn't agree with it. This cell was quenched with the gradient, and the glasses in the method's own check against measurements with the direct forces. The optical permittivity is from r²SCAN in VASP.", "check_against_measurements": {"summary": "Barriers for holes were compared with 18 photoemission values from three groups, mostly of simple oxides on GaN. A change of insulator within one group's values was 0.63 eV off, against 1.03 eV for predicting no change, but among the metal oxides alone it was hardly better than predicting no change. Barriers for electrons failed the same check (1.6 eV off, no better than no change), and oxynitrides, the interface's own dipole and the other properties are unchecked.", "properties": {"barrier for holes": {"bar": "missed, with an error in a change of 0.63 eV, where 0.5 was allowed and predicting no change gives 1.03", "least_change_taken_as_resolved": "0.65 eV"}}, "failed": {"barrier for electrons": "an error in a change of 1.63 eV, against a bar of 0.50 and 1.60 for predicting no change"}}, "known_limit": "Against 12 measured cases on GaN and SiC, ten of this method's conduction edges were within about 0.8 eV, as often high as low. MgO's was about 3 eV too low, and that of an oxide of Al and Ti 1.5 eV too high. So a change in the barrier for electrons between insulators was no better than predicting none.", "caveats": ["By our own rule, a cell is partly crystallised if its cations' strongest Bragg peak is over half a perfect crystal's. Glassy ones have 0.15 to 0.4 of it, and some lie between.", "The hybrid's gaps of these glasses can miss those of real films by about 2 eV either way. Silica's is 9.9 eV against a measured 8.9 (Afanas'ev and Stesmans, 2000), and MgO's barriers on GaN are 2.3 eV for holes and 0.1 for electrons, against a measured 1.2 and 2.8 (Supardan and colleagues, 2019)."], "quench_ps": 13.8, "partly_crystallised": false, "density_g_cm3": 4.633, "optical_permittivity_zz": 3.553, "gap_ev": {"r2scan": 3.23, "hse06": 4.132, "dielectric_dependent_pbe0": 5.119, "dielectric_dependent_pbe0_with_vibrations": 4.792}, "cations": {"Ba": {"anions_around": 5.333, "median_bond_angstrom": 2.677}, "Sc": {"anions_around": 4.722, "median_bond_angstrom": 2.042}}, "largest_force_left_ev_angstrom": 0.053, "structure_from_learned_potential": {"lattice_angstrom": [[12.497, 0.0, 0.0], [0.0, 12.497, 0.0], [0.0, 0.0, 12.497]], "sites_fractional": [["Ba", 0.6856, 0.7214, 0.6861], ["O", 0.8748, 0.3384, 0.1909], ["O", 0.5325, 0.5976, 0.0613], ["Sc", 0.658, 0.9829, 0.5565], ["Ba", 0.9826, 0.7847, 0.584], ["Ba", 0.8056, 0.4856, 0.5976], ["Sc", 0.5882, 0.4966, 0.4009], ["Ba", 0.2322, 0.2332, 0.6646], ["O", 0.8082, 0.0843, 0.9886], ["O", 0.1097, 0.6521, 0.9624], ["O", 0.3633, 0.0769, 0.7045], ["Ba", 0.3355, 0.2565, 0.3691], ["O", 0.6903, 0.7437, 0.9393], ["Sc", 0.5817, 0.2285, 0.4895], ["O", 0.4707, 0.3045, 0.7914], ["Sc", 0.722, 0.8704, 0.2548], ["Ba", 0.5383, 0.7695, 0.4329], ["O", 0.1178, 0.8985, 0.679], ["Ba", 0.3881, 0.9979, 0.2491], ["Sc", 0.7688, 0.3268, 0.3134], ["O", 0.8527, 0.8187, 0.344], ["O", 0.571, 0.077, 0.8379], ["Sc", 0.6915, 0.6369, 0.0593], ["O", 0.5602, 0.869, 0.6002], ["Sc", 0.0809, 0.0874, 0.257], ["Ba", 0.826, 0.6107, 0.3182], ["Sc", 0.8455, 0.2046, 0.0899], ["O", 0.8028, 0.9582, 0.6092], ["Ba", 0.8867, 0.0067, 0.4268], ["Ba", 0.2066, 0.6371, 0.7726], ["Ba", 0.1883, 0.1887, 0.0203], ["O", 0.2981, 0.6236, 0.2386], ["Sc", 0.1549, 0.4904, 0.5507], ["O", 0.0231, 0.1737, 0.3717], ["Ba", 0.5481, 0.3911, 0.1259], ["Ba", 0.2499, 0.509, 0.0721], ["O", 0.3386, 0.5239, 0.8879], ["Ba", 0.0049, 0.3429, 0.8084], ["O", 0.599, 0.9704, 0.1988], ["O", 0.8319, 0.928, 0.1538], ["Ba", 0.3901, 0.9774, 0.8817], ["O", 0.6259, 0.3813, 0.499], ["O", 0.353, 0.3325, 0.0344], ["O", 0.3788, 0.8907, 0.0736], ["O", 0.6724, 0.7273, 0.2049], ["Sc", 0.072, 0.0071, 0.7849], ["Ba", 0.9225, 0.2446, 0.5487], ["Sc", 0.498, 0.1594, 0.7184], ["O", 0.6827, 0.9639, 0.3946], ["O", 0.2094, 0.2978, 0.8512], ["Sc", 0.3497, 0.3654, 0.8805], ["Sc", 0.9319, 0.9857, 0.0286], ["Ba", 0.8984, 0.7436, 0.8896], ["O", 0.6806, 0.4555, 0.2771], ["O", 0.1336, 0.6489, 0.5445], ["Ba", 0.4912, 0.6548, 0.8719], ["Ba", 0.4586, 0.7388, 0.1733], ["O", 0.6219, 0.13, 0.6117], ["O", 0.4484, 0.4203, 0.3062], ["O", 0.222, 0.4368, 0.4092], ["O", 0.9933, 0.1136, 0.1162], ["O", 0.2265, 0.1339, 0.2279], ["O", 0.0363, 0.4774, 0.111], ["O", 0.8659, 0.6197, 0.0729], ["O", 0.8773, 0.315, 0.9747], ["O", 0.4371, 0.2524, 0.5576], ["Ba", 0.1974, 0.838, 0.9938], ["O", 0.7356, 0.1897, 0.404], ["Ba", 0.6494, 0.9612, 0.0034], ["Ba", 0.325, 0.8935, 0.6187], ["O", 0.7186, 0.4758, 0.0244], ["Ba", 0.0428, 0.3769, 0.3028], ["O", 0.3597, 0.8561, 0.3882], ["Ba", 0.6759, 0.3761, 0.8481], ["O", 0.0288, 0.1478, 0.7205], ["O", 0.6835, 0.6111, 0.4674], ["O", 0.0614, 0.9346, 0.3051], ["Ba", 0.1888, 0.7513, 0.3666], ["O", 0.6163, 0.542, 0.7427], ["O", 0.873, 0.4044, 0.4076], ["Sc", 0.9634, 0.8389, 0.2245], ["O", 0.1784, 0.0221, 0.905], ["O", 0.0361, 0.3987, 0.6013], ["O", 0.0079, 0.8404, 0.068], ["O", 0.2599, 0.4622, 0.6603], ["Sc", 0.345, 0.5259, 0.3535], ["O", 0.8183, 0.3134, 0.7198], ["O", 0.7072, 0.2074, 0.1811], ["Ba", 0.4619, 0.452, 0.6321], ["O", 0.878, 0.6719, 0.7005], ["O", 0.0273, 0.6923, 0.2453], ["Ba", 0.7966, 0.1016, 0.7767], ["O", 0.5156, 0.1589, 0.3507], ["O", 0.3422, 0.7903, 0.802], ["Sc", 0.8709, 0.4429, 0.0701], ["O", 0.4513, 0.5863, 0.4518], ["Sc", 0.6479, 0.1021, 0.289], ["Sc", 0.0209, 0.6353, 0.0958], ["O", 0.9442, 0.9511, 0.8688]]}, "structure_after_r2scan": {"lattice_angstrom": [[12.474, 0.123, -0.378], [0.123, 12.304, 0.38], [-0.378, 0.38, 12.592]], "sites_fractional": [["Ba", 0.6956, 0.7376, 0.7272], ["O", 0.8792, 0.343, 0.1894], ["O", 0.5344, 0.6084, 0.0584], ["Sc", 0.6691, 0.9745, 0.559], ["Ba", 0.9646, 0.7502, 0.5893], ["Ba", 0.7727, 0.4922, 0.594], ["Sc", 0.5803, 0.4954, 0.3766], ["Ba", 0.195, 0.2059, 0.6833], ["O", 0.8016, 0.0951, 0.9932], ["O", 0.1072, 0.657, 0.9749], ["O", 0.3654, 0.0784, 0.6899], ["Ba", 0.3377, 0.2531, 0.3791], ["O", 0.6887, 0.7557, 0.9324], ["Sc", 0.5936, 0.2271, 0.4866], ["O", 0.461, 0.3073, 0.782], ["Sc", 0.7297, 0.8725, 0.2636], ["Ba", 0.5527, 0.7697, 0.4276], ["O", 0.0673, 0.8263, 0.7501], ["Ba", 0.3901, 0.0075, 0.2418], ["Sc", 0.7719, 0.3254, 0.3034], ["O", 0.8608, 0.814, 0.3589], ["O", 0.5737, 0.0767, 0.8333], ["Sc", 0.6949, 0.6468, 0.0569], ["O", 0.5656, 0.8625, 0.5983], ["Sc", 0.0809, 0.0908, 0.2646], ["Ba", 0.8283, 0.6041, 0.3108], ["Sc", 0.8487, 0.213, 0.0896], ["O", 0.8008, 0.9185, 0.6318], ["Ba", 0.9107, 0.005, 0.4545], ["Ba", 0.2055, 0.6573, 0.7696], ["Ba", 0.1883, 0.1863, 0.0122], ["O", 0.2785, 0.6331, 0.2196], ["Sc", 0.1679, 0.484, 0.5636], ["O", 0.019, 0.1717, 0.3734], ["Ba", 0.5422, 0.3918, 0.1109], ["Ba", 0.2469, 0.4952, 0.0638], ["O", 0.3333, 0.528, 0.8911], ["Ba", 0.9906, 0.4075, 0.8028], ["O", 0.6002, 0.9757, 0.2075], ["O", 0.8349, 0.9283, 0.1625], ["Ba", 0.39, 0.9778, 0.8729], ["O", 0.6203, 0.3853, 0.4905], ["O", 0.3479, 0.3188, 0.0081], ["O", 0.369, 0.9028, 0.0712], ["O", 0.6771, 0.7377, 0.1974], ["Sc", 0.0527, 0.9816, 0.7781], ["Ba", 0.9103, 0.2533, 0.5526], ["Sc", 0.4957, 0.1666, 0.7065], ["O", 0.6987, 0.9654, 0.4022], ["O", 0.1766, 0.3106, 0.8482], ["Sc", 0.3289, 0.3735, 0.8518], ["Sc", 0.9266, 0.9894, 0.0413], ["Ba", 0.9228, 0.7483, 0.8897], ["O", 0.6725, 0.4511, 0.2625], ["O", 0.1415, 0.6455, 0.5575], ["Ba", 0.49, 0.6431, 0.8626], ["Ba", 0.4568, 0.7374, 0.1698], ["O", 0.6333, 0.1216, 0.6137], ["O", 0.4342, 0.4223, 0.2821], ["O", 0.2329, 0.4422, 0.4241], ["O", 0.9929, 0.1157, 0.1194], ["O", 0.223, 0.1452, 0.2359], ["O", 0.0427, 0.4807, 0.1228], ["O", 0.8723, 0.6285, 0.0822], ["O", 0.8819, 0.3295, 0.974], ["O", 0.4532, 0.2511, 0.5543], ["Ba", 0.189, 0.845, 0.991], ["O", 0.7406, 0.1929, 0.4085], ["Ba", 0.6476, 0.9648, 0.0114], ["Ba", 0.364, 0.9007, 0.6016], ["O", 0.721, 0.4884, 0.0154], ["Ba", 0.0463, 0.3778, 0.3143], ["O", 0.3671, 0.8664, 0.391], ["Ba", 0.6803, 0.3745, 0.8524], ["O", 0.0181, 0.086, 0.6546], ["O", 0.6778, 0.6058, 0.4384], ["O", 0.0662, 0.9347, 0.3235], ["Ba", 0.2009, 0.7497, 0.3764], ["O", 0.6178, 0.5419, 0.7278], ["O", 0.8714, 0.4062, 0.402], ["Sc", 0.9678, 0.8387, 0.2433], ["O", 0.1789, 0.0344, 0.8652], ["O", 0.0526, 0.3856, 0.6049], ["O", 0.0175, 0.8446, 0.0891], ["O", 0.2708, 0.453, 0.6837], ["Sc", 0.335, 0.5273, 0.3338], ["O", 0.8212, 0.3151, 0.7241], ["O", 0.7128, 0.2102, 0.1836], ["Ba", 0.4604, 0.4512, 0.6156], ["O", 0.8824, 0.6313, 0.7198], ["O", 0.0279, 0.6862, 0.2668], ["Ba", 0.7865, 0.1011, 0.7825], ["O", 0.5208, 0.1604, 0.3524], ["O", 0.356, 0.7951, 0.7872], ["Sc", 0.8785, 0.4538, 0.0689], ["O", 0.4474, 0.5936, 0.4192], ["Sc", 0.653, 0.1038, 0.2948], ["Sc", 0.0309, 0.6426, 0.1156], ["O", 0.94, 0.9637, 0.8854]]}, "run_times": ["r²SCAN and HSE06 on the channel's crystal in our DFT code (4 atoms): 11 s on 16 vCPUs (Intel Xeon).", "melt and quench of the insulator on the channel with PET-MAD, 10 runs (276 atoms): 1,122 to 2,822 s each on 16 vCPUs (AMD EPYC).", "r²SCAN relaxation of the stack in our DFT code, 10 runs (366 atoms): 577 to 1,699 s each on 16 vCPUs (AMD EPYC, Intel Xeon).", "melt, quench and vibrations of the glass with PET-MAD, on its energy's gradient, 6 runs (99 atoms): 2,239 to 3,742 s each on 4 vCPUs (AMD EPYC, Intel Xeon).", "r²SCAN relaxation of the glass in our DFT code, 6 runs (99 atoms): 154 to 739 s each on 16 vCPUs (AMD EPYC).", "levels of the glass in our DFT code, once with HSE06 and twice with dielectric-dependent PBE0, 6 runs (99 atoms): 382 to 682 s each on 16 vCPUs (AMD EPYC, Intel Xeon)."]}